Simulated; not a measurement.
{"formula": "Sc2HfNiIr2Al3", "space_group": "Amm2", "property": "optical response and colour of a metal", "method": {"name": "r²SCAN", "program": "dft", "known_error": "In our tests on 21 metals, its reflectance near 633 nm missed the measured one by 4 percentage points in the median, but by 19 to 28 in copper, TiN and AuAl₂, and in an earlier test by 38 in VN."}, "notes": ["The spectrum is that of independent particles, without local fields or spin–orbit coupling. The free electrons' damping isn't calculated, but taken as 0.1 eV. The transitions between bands are smeared by 0.1 eV, and their lifetimes, which would smooth peaks and dips, are left out.", "A reflectance is a flat surface's at normal incidence, and the colour is that of its mirror reflection in daylight. They and ε are means over polarisations. The film is free-standing and has that mean ε, and the sunlight is AM1.5G. The sphere is far smaller than the wavelength, and a value for a range is a mean over photon energy. The dip is the lowest clear local minimum from 390 to 750 nm, and its place is only rough.", "The lowest plasmon is taken as the first energy at which ε₁ rises through zero with an ε₂ under 2, or under 5 if that zero is sharp. The strongest peak of energy loss can lie far higher. Over 8 eV ε₁ often grazes zero, so the plasmon can be many eV wide, and another zero could have counted. Its energy hasn't been tested against measurement."], "values": {"unscreened_plasma_energy_of_free_electrons_eV": 4.19, "least_unscreened_plasma_energy_over_polarisations_eV": 2.52, "polarisation_of_plasmon_and_onset": "along a", "lowest_plasmon_eV": 16.37, "interband_onset_eV": null, "reflectance_percent": {"450 nm": 56, "550 nm": 52, "633 nm": 51, "650 nm": 52}, "permittivity_at_633_nm": {"ε1": 1.5, "ε2": 18}, "dip_in_reflectance": {"wavelength_nm": 610, "reflectance_percent": 50}, "interband_ε2": {"0.5 eV": 60, "0.75 eV": 44, "1 eV": 32, "1.25 eV": 28, "1.5 eV": 22, "2 eV": 18, "3 eV": 14, "5 eV": 9.0}, "colour_CIELAB": {"L*": 77, "a*": -1, "b*": -3, "C*": 4}, "sunlight_absorbed_by_an_opaque_piece_percent": 40, "daylight_through_a_10_nm_film_percent": 22, "width_of_hyperbolic_range_eV": 0.0, "absorption_of_a_small_sphere_in_water_um2_per_um3": {"400 to 700 nm": 14, "700 to 1350 nm": 5.7}, "mean_interband_ε2_from_800_to_2500_nm": 35}, "structure": {"cell": {"a": 3.544, "b": 11.952, "c": 7.014}, "sites": [["Sc", "4d", 0, 0.2036, 0], ["Hf", "2a", 0, 0, 0.3931], ["Ni", "2a", 0, 0, 0.7897], ["Ir", "4e", 0.5, 0.1627, 0.2978], ["Al", "2b", 0.5, 0, 0.0373], ["Al", "4e", 0.5, 0.124, 0.6758]], "relaxed_in": "r²SCAN", "starting_structure": "a calculated one from the Open Quantum Materials Database"}, "ground_state": {"method": "r²SCAN", "program": "dft", "energy_above_hull_meV_per_atom": 60, "magnetic_order": "none"}, "notes_on_the_results": {"notes": ["The free electrons' plasma energy is 4.19 eV (6.0 along a, 2.5 along b and 3.1 along c). The plasmon is given for light polarised along a, where the crystal conducts best. That polarisation's ε₁ first rises through zero at 1.78 eV, but with an ε₂ of 16 that is too damped to count as a plasmon. The lowest zero that is sharp, or has little loss, is the plasmon at 16.37 eV.", "For light polarised along a, the ε₂ of the transitions between bands is already over 1 at 0.3 eV, the lowest energy that is looked at, so no onset is given. A clear window, in which it stays under 1 just above the plasmon, is looked for only where the plasmon lies under 5 eV.", "At 633 nm, depending on the polarisation, it reflects 48% along a, 54% along b and 50% along c, a contrast of 6 points.", "The absorption of a small sphere of it in water has no strong, clear peak between 0.5 and 5 eV, but rises to 59 μm² per μm³ by 5 eV. The sphere's plasmon needs ε₁ near −3.5 and a small ε₂.", "From 1.43 eV to 1.89 eV, ε₁ is negative for one polarisation and positive for another, and that is the widest of several such stretches. But to count as hyperbolic it has to be larger in size than ε₂ in both, and no such range is 0.05 eV wide. Within that stretch it comes nearest at 1.74 eV, where ε is −0.22 + 16i along a, −2.1 + 22i along b and 1.5 + 23i along c."]}, "run_times": {"this_property": ["r²SCAN single point with independent-particle optics (9 atoms, 384 k-points, 96-point k-mesh for the optics, 132 bands, k·p interpolation between the k-points): 79 s on 4 vCPUs (AMD EPYC)."]}}